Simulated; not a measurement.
{"formula": "CrO2", "space_group": "P4_2/mnm", "property": "relaxed structure and ground state", "method": {"name": "optB86b-vdW", "program": "VASP 6.6.1", "in_general": "The crystal is relaxed with density functional theory in VASP, a plane-wave PAW code, using optB86b-vdW, a nonlocal van der Waals functional, with spin. DFT starts from a learned potential's guess (PET-MAD or PET-OMat) where that lies near the starting structure, and from the starting structure too where the guess goes far. A few collinear magnetic orders are tried wherever a moment survives, and the relaxation keeps the starting symmetry unless such an order lowers it. All this is at 0 K, for perfectly ordered crystals, without zero-point energy, spin–orbit coupling or a Hubbard U. VASP gives the energies, forces and stresses, and our own optimiser moves the atoms and the cell, with the stress corrected for the finite cutoff.", "caveats": ["This functional's exchange is a GGA's, which makes a magnetic insulator's gap far too narrow, or closes it. In our test rev-vdW-DF2 gave NiCl₂ 1.0 eV, where HSE06 gave 4.2.", "The ground state's runs didn't search the filling of the open d or f shell, so a state of lower energy, perhaps with a gap, may have been missed."]}, "notes": ["This functional's exchange is a GGA's, which makes a magnetic insulator's gap far too narrow, or closes it. In our test rev-vdW-DF2 gave NiCl₂ 1.0 eV, where HSE06 gave 4.2."], "structure": {"cell": {"a": 4.415, "c": 2.909}, "sites": [["Cr", "2a", 0, 0, 0], ["O", "4f", 0.3031, 0.3031, 0]], "relaxed_in": "optB86b-vdW", "starting_structure": "a measured one from the Crystallography Open Database", "before_relaxation": {"space_group": "P4_2/mnm", "cell": {"a": 4.421, "c": 2.917}, "sites": [["Cr", "2a", 0, 0, 0], ["O", "4f", 0.301, 0.301, 0]]}}, "values": {"volume_Å3_per_atom": 9.45, "density_g_per_cm3": 4.92, "formation_energy_eV_per_atom": -2.089, "band_gap_eV": 0.0, "magnetic_order": "ferromagnetic", "net_spin_moment_μB_per_formula_unit": 2.0, "largest_atomic_spin_moment_μB": 1.74}, "measured": ["Measured at an unlisted temperature: a = 4.421 Å and c = 2.917 Å (Baur and Khan, Acta Crystallographica B, 1971; COD 9007540). The relaxed volume is 0.5% smaller. In the measured cell, the relaxed fractional coordinates put every atom within 0.02 Å of its measured place."], "notes_on_the_results": {"notes": ["Relaxed CrO₂: space group P4_2/mnm, 6 atoms in the primitive cell, 9.45 Å³ per atom, 4.92 g/cm³", "Neighbours: Cr has 6 O (2 at 1.89 and 4 at 1.90 Å) [CrO₆ octahedron, angles 80 to 100°]. O has 3 Cr (1 at 1.89 and 2 at 1.90 Å). The shortest Cr–Cr distance is 2.91 Å.", "Formation energy: −2.089 eV per atom, from antiferromagnetic bcc Cr (space group Im-3m) and O₂ molecules.", "Magnetism: ferromagnetic, with a net moment of 2.00 μB per formula unit (μ₀M = 0.822 T). The moments within atomic spheres, whose radii are about 0.4 of each atom's shortest bond and so grow with it, are Cr 1.74, O −0.07 μB.", "This is the lowest state found from 16 collinear starts. On the structure relaxed from parallel spins, rougher runs with fewer k-points give the states these energies in meV per Cr, by the share of Cr–Cr pairs that are opposed: parallel, 0; none at 2.91 Å, 1/4 at 3.44 Å and half at 4.42 Å, +29; none at 2.91 Å, half at 3.44 Å and half at 4.42 Å, +53; half at 2.91 Å, 1/4 at 3.44 Å and none at 4.42 Å, +58; all at 2.91 Å, half at 3.44 Å and half at 4.42 Å, +132. With each relaxed and with the full k-points, the best other state lies 28 meV per Cr higher. The best other state turns over less often than the simplest orders do, as with two layers up and two down, or unevenly, as with one spin in four. The lowest of those simplest orders lies at +104 meV per Cr with the full k-points. The list leaves out further states, from +114 up.", "Band gap (optB86b-vdW): none, so it is a metal. Its electrons could fill whole bands, but these overlap the next by at least 1.19 eV. The density of states at the Fermi level, averaged over about 0.1 eV, is 0.22 per eV per atom. Its spin polarisation is 100%, in favour of the majority spin. It is a half-metal: the minority spin has a gap of 1.61 eV, with the Fermi level 0.97 eV above the gap's lower edge."]}, "run_times": {"this_calculation": ["VASP, optB86b-vdW single point, 22 runs: from 24 s (6 atoms, 192 k-points, spin-polarised, light settings) to 4.3 min (12 atoms, 420 k-points, spin-polarised) on 16 vCPUs, summing to 28 min.", "VASP, optB86b-vdW single point, 5 runs (24 atoms, spin-polarised): from 2.0 min (72 k-points, light settings) to 11 min (256 k-points) on 32 vCPUs, summing to 23 min.", "The learned potential PET-OMat, finite-difference Hessian to precondition DFT's relaxation, 6 runs: from 10 s (12 atoms) to 14 s (24 atoms) on 4 vCPUs (AMD EPYC), summing to 78 s.", "VASP, optB86b-vdW relaxation, 4 runs (spin-polarised): from 2.7 min (6 atoms, 320 k-points, 4 steps) to 10 min (12 atoms, 400 k-points, 3 steps) on 16 vCPUs, summing to 29 min.", "VASP, optB86b-vdW relaxation, 2 runs (24 atoms, spin-polarised): 13 min (100 k-points, 5 steps) and 14 min (80 k-points, 4 steps) on 32 vCPUs (AMD EPYC).", "VASP, optB86b-vdW single point with band energies (6 atoms, 1,024 k-points, bands at 213 k-points, spin-polarised): 1.7 min on 16 vCPUs (AMD EPYC).", "Together these used 42 vCPU-hours."]}}